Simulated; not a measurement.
{"formula": "LaMg6Ag6", "space_group": "Immm", "property": "Bader charges", "method": {"name": "r²SCAN, with Bader's analysis of an all-electron density by linearised augmented plane waves (LAPW), on the structure that was relaxed by PAW", "program": "The DFT code, after a first analysis in the DFT code", "known_error": "LAPW is used since a first analysis by PAW showed a very flat density between the atoms. There a small change of the density can create, remove or multiply the electrons outside the atoms, and the DFT code warns that even a small error or strain can change an atom's charge by over 1 e. We give no figure for LAPW's own error, and these values are for one functional, one volume and one k-mesh, and for its default basis. A larger basis can still change or remove a faint maximum."}, "notes": ["Sites are numbered by element in the order of the structure's list, and are given only where an element's atoms differ by 0.05 e or more.", "A Bader charge is not an oxidation state: in a salt it's usually smaller, and in an alloy it also counts how the atoms share the space.", "Our own script averages the atoms' charges, and gives any maximum of the density on a bond between two like atoms of a non-metal or metalloid to those atoms.", "Electrons between the atoms, as in an electride, count as an atom's unless the density has a maximum there."], "values": {"mean_charges_e": {"La": 1.25, "Mg": 1.27, "Ag": -1.44}, "charges_of_unlike_sites_e": {"Mg1": 1.14, "Mg2": 1.29, "Mg3": 1.37, "Ag1": -1.29, "Ag2": -1.52}, "mean_basin_volumes_Å3": {"La": 26.1, "Mg": 9.5, "Ag": 30.0}, "electrons_outside_the_atoms_per_formula_unit": 0.2}, "structure": {"cell": {"a": 5.54, "b": 9.617, "c": 9.974}, "sites": [["La", "2a", 0, 0, 0], ["Mg", "4g", 0, 0.345, 0], ["Mg", "4i", 0, 0, 0.3495], ["Mg", "4j", 0.5, 0, 0.1995], ["Ag", "4h", 0, 0.2774, 0.5], ["Ag", "8k", 0.25, 0.25, 0.25]], "relaxed_in": "r²SCAN", "starting_structure": "a calculated one from the Alexandria database"}, "ground_state": {"method": "r²SCAN", "program": "dft", "energy_above_hull_meV_per_atom": 48, "magnetic_order": "none"}, "notes_on_the_results": {"notes": ["The density has maxima away from the nuclei, whose 0.20 electrons per formula unit belong to no atom.", "Those maxima are faint: on the way to a nearby nucleus the density falls by at most 0.092%. The charges of a formula unit's atoms add up to the electrons outside the atoms, and so depend on them too.", "A run by PAW on the same build, with a cutoff of 700 eV, has 0.18 electrons per formula unit outside the atoms, and the same charges within 0.02 e."]}, "run_times": {"this_property": ["r²SCAN single point with Bader charges (13 atoms, 375 k-points): 21 s on 16 vCPUs (Intel Xeon).", "r²SCAN all-electron LAPW single point with Bader charges (13 atoms, 375 k-points): 8.0 min on 4 vCPUs (Intel Xeon).", "r²SCAN single point with Bader charges (13 atoms, 375 k-points, 700 eV cutoff): 64 s on 4 vCPUs (Intel Xeon).", "Together these used 42 vCPU-minutes."]}}